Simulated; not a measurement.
{"formula": "BiInTeS2", "space_group": "P2_1/m", "property": "point defect", "of": {"defect": "Te vacancy"}, "method": {"name": "DD-RSH-CAM supercell at one k-point, with the atoms held where r²SCAN+rVV10 left them after a search in PBEsol, and corrected for its size", "program": "VASP 6.6.1, with our DFT code for the band gap and the permittivities, and pydefect 0.10.1 for the correction", "known_error": "Seven anion vacancies' levels were 0.2 eV from measured ones on average."}, "notes": ["Charges from +2 to 0 were calculated, in a supercell of 50 atoms whose images lie 11.0 Å apart. There, at one mean-value k-point, away from Γ, VASP relaxed eight defect structures with PBEsol, and then, with r²SCAN+rVV10, the best at each charge that the defect held. A relaxation stops, often at its first step in the second functional, once it is predicted to gain under 4 meV more in the first or 8 meV in the second, and that gain is counted. One that runs out of steps may have up to 50 meV left. The size correction (after Kumagai and Oba) uses a static permittivity of 20 to 109 by axis.", "Only the nearest neighbours are listed, so longer bonds may be left out.", "The remaining notes are on the crystal's structure and ground state.", "With spin–orbit coupling a gap in r²SCAN+rVV10 is usually too narrow, so it needn't be nearer the real one than the gap without."], "caution": "Some of these results are doubtful; see the notes after them.", "structure": {"cell": {"a": 6.748, "b": 5.321, "c": 7.947, "beta": 96.66}, "sites": [["Bi", "2e", 0.2416, 0.25, 0.4084], ["In", "2e", 0.1172, 0.25, 0.8619], ["Te", "2e", 0.4946, 0.25, 0.7628], ["S", "2e", 0.9015, 0.25, 0.5711], ["S", "2e", 0.9453, 0.25, 0.1215]], "relaxed_in": "r²SCAN+rVV10", "starting_structure": "a calculated one from the Alexandria database"}, "values": {"host_band_gap_eV": 1.63, "stable_charges": [2, 0], "further_charges_may_be_stable": true, "transition_levels": [{"charges": "+2/0", "above_valence_band_eV": 0.99, "below_conduction_band_eV": 0.64}]}, "ground_state": {"method": "r²SCAN+rVV10", "program": "our DFT code", "energy_above_hull_meV_per_atom": 110, "magnetic_order": "none"}, "notes_on_the_results": {"notes": ["VASP then ran DD-RSH-CAM on three of the defect's structures and on the perfect cell, with the atoms held. Those are the states that were stable in r²SCAN or might become so, and the hybrid hasn't tested any other charge. The valence-band top is the perfect cell's highest level, moved by r²SCAN's step from its k-point to the true top, and the gap of 1.6 eV is DD-RSH-CAM's by our DFT code. These values leave out spin–orbit coupling, which narrows the ground state's gap by 0.12 eV. DD-RSH-CAM's share of exact exchange falls from 100% at short range to 9% at long range, which is the inverse of the crystal's electronic permittivity, and is half way between at 0.4 Å.", "As the Fermi level rises through the gap, the defect's charge goes from +2 to 0. (+2/0) lies 0.99 eV above the valence-band top and 0.64 eV below the conduction-band bottom. It takes more than one electron at once (negative U), and there the charge +1 lies 0.34 eV higher. No negative state was found to be stable in the gap.", "Counting from the valence-band top, the study from r²SCAN+rVV10's energies, in HSE06's gap of 1.6 eV, has (+2/0) at 0.85 eV. That puts (+2/0) 0.76 eV below HSE06's conduction-band bottom.", "At a charge of +2, one In atom nearby moves 1.0 Å away from the site, and then has 4 S at 2.46 to 2.55 Å and 1 Te at 3.17 Å. At a charge of 0, its nearest In (at first 2.75 Å away) moves about 0.65 Å inwards, its nearest Bi (at first 3.12 Å away) moves about 0.05 Å outwards, and its nearest S (at first 3.29 Å away) moves about 0.2 Å inwards.", "No run was made at a negative charge, since the search stops where PBEsol shows no level of the defect's own for more electrons, so such a state isn't ruled out.", "The study in r²SCAN has these doubts, which the hybrid hasn't tested. With the Fermi level at the valence-band top, S on Te's site and a distant vacancy of S together cost 1.2 eV less, so there this vacancy may turn into such a pair.", "The remaining notes are on the crystal's structure and ground state.", "Spin–orbit coupling narrows the gap in r²SCAN+rVV10 little, if at all. In our tests on such compounds of Pb, Bi or Po, that gap was typically 20 to 30% narrower than HSE06's, which may itself be too wide."]}, "run_times": {"this_property": ["Our DFT code, r²SCAN DFPT permittivity and Born charges with their ground state (10 atoms, 60 k-points, 280-point k-mesh for the density and further k-points of its own for the field's response): 2.2 min on 16 vCPUs (Intel Xeon).", "Our DFT code, RPA@r²SCAN dielectric matrix at one q-point with its ground state (10 atoms, 2 k-points, 1,182 empty bands, 150 eV screening cutoff): 15 s on 16 vCPUs (AMD EPYC).", "Our DFT code, DD-RSH-CAM single point (10 atoms, 75 k-points): 4.2 min on 16 vCPUs (Intel Xeon).", "Our DFT code, DD-RSH-CAM's screened stand-in single point with band energies (10 atoms, 75 k-points, bands at 8 k-points): 3.1 min on 16 vCPUs (AMD EPYC).", "Our DFT code, r²SCAN single point, 2 runs (10 atoms): 6 s (36 k-points) and 17 s (150 k-points) on 4 vCPUs (AMD EPYC).", "Our DFT code, r²SCAN single point with band energies (10 atoms, 36 k-points, bands at 97 k-points): 9 s on 16 vCPUs (AMD EPYC).", "Our DFT code, r²SCAN single point with band energies, 4 runs (10 atoms): from 9 s (36 k-points, bands at 10 k-points) to 22 s (36 k-points, bands at 67 k-points) on 4 vCPUs, summing to 55 s.", "Our DFT code, HSE06 single point with band energies (10 atoms, 75 k-points, bands at 9 k-points): 6.4 min on 16 vCPUs (AMD EPYC).", "Our DFT code, r²SCAN DFPT Γ-point phonons, permittivity and Born charges with their ground state (10 atoms, 60 k-points, 280-point k-mesh for the density and further k-points of its own for the field's response): 98 s on 16 vCPUs (AMD EPYC).", "Our DFT code, r²SCAN DFPT Γ-point phonons with their ground state (10 atoms, 210 k-points): 56 s on 16 vCPUs (AMD EPYC).", "pydefect, finite-size charge corrections, 8 runs: 2 to 3 s each on 4 vCPUs (AMD EPYC), summing to 18 s.", "Its runs, timed or not, include those on the perfect crystal, and the semilocal search for the defect's structures."]}}